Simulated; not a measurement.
{"formula": "TiCr2Si6", "space_group": "C222", "property": "relaxed structure and formation energy", "method": {"name": "r²SCAN", "program": "our DFT code", "known_error": "On magnetic metals in our tests, it missed measured formation enthalpies by 0.08 eV per atom and volumes by 2% on average. Its competing phases and elements may have used any of our builds. Put on one zero, their energies agreed within 0.13 meV per atom in nine of ten, but about one magnetic run in fifty ended in another state."}, "notes": ["A learned potential took the relaxation's first steps, and DFT finished it. No distortion of lower symmetry was looked for, except any that an order of spins or orbitals brings, so the crystal may be unstable against one.", "The hull is built from a list of measured and predicted phases of these elements, in the same method. Most of those were relaxed by a learned potential and then loosely by DFT, which in a few left the potential's cell as it was.", "In our tests the cohesive energies of 22 transition metals missed by 0.4 eV per atom on average, and a compound carries its elements' errors in proportion.", "The states at the Fermi level are averaged over about 0.1 eV.", "A label such as Si1 counts that element's sites, in the structure's order.", "The formation energy is relative to ω-Ti (lower in r²SCAN than its usual form), antiferromagnetic bcc Cr and diamond Si.", "The TiSi₂ in the mixture lies 23 meV per atom below its usual form, which is in space group Fddd (COD 1532210).", "Our list of phases has no other structure of this formula, so none was compared.", "The relaxed crystal is itself among the listed phases, one from the Materials Project.", "r²SCAN puts the magnetic metals Cr, Fe and Co too low in energy beside many of their compounds, so one that has been made can seem unstable, most of all where that element is among its competing phases. In our tests, the formation energies of CoSb, Co₂P, Zr₂Co, HfCo₂, FeGe, FeSi and Cr₃Si lay about 0.1 to 0.2 eV per atom above measured ones, but those of Pt's alloys with Cr or Fe (CrPt₃, FePt, FePt₃ and Fe₃Pt) lay about as far below.", "r²SCAN can give a metal moments that are too large, or that the real one lacks, and can choose the wrong order."], "caution": "Some of these results are doubtful; see the notes after them.", "values": {"formation_energy_eV_per_atom": -0.287, "energy_above_hull_meV_per_atom": 73, "cohesive_energy_eV_per_atom": 4.69, "band_gap_eV": 0.0, "states_at_fermi_level_per_eV_per_atom": 0.25, "unenhanced_sommerfeld_coefficient_mJ_per_K2_per_mol_of_atoms": 0.6, "density_g_per_cm3": 4.75, "volume_Å3_per_atom": 12.45, "magnetic_order": "ferromagnetic", "kind_of_order_is_decided_in_this_method": false, "net_moment_μB_per_formula_unit": 1.89, "dimensions_of_bonding": 3, "is_polar": false, "nearest_neighbours_Å": {"Cr–Si": 2.44, "Si–Si": 2.45, "Ti–Si": 2.52}, "neighbours": {"Ti": "10 Si (4 at 2.52, 4 at 2.60 and 2 at 2.62 Å) and 4 Cr at 3.11 Å", "Cr": "10 Si at 2.44 to 2.63 Å, 2 Cr at 3.06 Å and 2 Ti at 3.11 Å", "Si1": "5 Si (2 at 2.49, 1 at 2.54 and 2 at 2.64 Å), 2 Cr at 2.52 Å and 3 Ti (2 at 2.60 and 1 at 2.62 Å)", "Si2": "4 Cr at 2.44 to 2.63 Å, 5 Si at 2.45 to 2.66 Å and 1 Ti at 2.52 Å"}, "lowest_mixture_of_other_formulas": [{"formula": "CrSi2", "space_group": "I4/mmm", "share_of_atoms": 0.667, "formation_energy_eV_per_atom": -0.267, "structure_is_from": "the Materials Project"}, {"formula": "TiSi2", "space_group": "Cmcm", "share_of_atoms": 0.333, "formation_energy_eV_per_atom": -0.547, "structure_is_from": "the Materials Project"}], "energy_above_that_mixture_meV_per_atom": 73}, "structure": {"cell": {"a": 4.531, "b": 7.785, "c": 6.354}, "sites": [["Ti", "2a", 0, 0, 0], ["Cr", "4k", 0.25, 0.25, 0.6619], ["Si", "4g", 0, 0.3368, 0], ["Si", "8l", 0.2443, 0.4165, 0.3366]], "relaxed_in": "r²SCAN", "before_relaxation": {"source": "a calculated one from the Materials Project", "space_group": "C222", "cell": {"a": 4.584, "b": 7.84, "c": 6.35}, "sites": [["Ti", "2a", 0, 0, 0], ["Cr", "4k", 0.25, 0.25, 0.6668], ["Si", "4g", 0, 0.3387, 0], ["Si", "8l", 0.2428, 0.4151, 0.3369]]}}, "repeats": [{"of": "relaxation and ground state", "report": ["VASP relaxed TiCr₂Si₆ again in r²SCAN, from our DFT code's structure but with its own starting spins, with VASP's own PAW files and energies of the elements. Our DFT code's values are in brackets.", "It has space group C222, with a = 4.533 Å (4.531 Å), b = 7.788 Å (7.785 Å), c = 6.355 Å (6.354 Å), and no atom shifted by more than 0.003 Å within the cell.", "Formation energy: −0.281 eV per atom (−0.287).", "Volume: 12.46 Å³ per atom (12.45).", "Gap: 0.00 eV (0.00).", "Net moment: 1.89 μB per formula unit (1.89).", "Largest site moment: 0.89 μB (0.89).", "Magnetism: undecided, since the lowest states are too close to rank with confidence. One has opposed spins and no net moment, and the results here are for another, which is ferromagnetic, with a net moment of 1.89 μB per formula unit (μ₀M = 0.196 T). The moments within atomic spheres, whose radii are about 0.4 of each atom's shortest bond and so grow with it, are Ti 0.22, Cr 0.89, Si2 −0.04 μB.", "This is the lowest state found from 15 collinear starts. On the structure relaxed from parallel spins, rougher runs with fewer k-points give the states these energies in meV per Cr, by the share of Cr–Cr pairs that are opposed: parallel, 0; none at 3.06 Å, all at 4.40 Å and none at 4.86 Å (no moment on Ti), +5.2; none at 3.06 Å, all at 4.40 Å and all at 4.86 Å (no moment on Ti), +8.3; none at 3.06 Å, none at 4.40 Å and all at 4.86 Å (no moment on Ti and 0.6 μB on Cr), +27; all at 3.06 Å, none at 4.40 Å and none at 4.86 Å (no moment on Ti), +31. With each relaxed and with the full k-points, the best other state lies 0.2 meV per Cr higher. The list leaves out further states, from +40 up."], "run_times": {"this_calculation": ["The learned potential PET-OMat, finite-difference Hessian to precondition DFT's relaxation, 4 runs: from 11 s (18 atoms) to 13 s (9 atoms) on 4 vCPUs, summing to 46 s."]}}], "notes_on_the_results": {"notes": ["The CrSi₂ in the mixture lies 21 meV per atom below a measured form, which is in space group P6_422 (COD 1532201).", "The magnetic order is undecided, since the lowest states are too close to rank with confidence.", "Its electrons could fill whole bands, but these overlap the next by at least 1.27 eV."]}, "run_times": {"relaxation_and_ground_state": ["The learned potential PET-OMat, first guess at the structure, which DFT may not use (9 atoms): 13 s on 4 vCPUs (AMD EPYC).", "Our DFT code, r²SCAN single point, 17 runs: from 15 s (9 atoms, 96 k-points, spin-polarised) to 3.2 min (18 atoms, 384 k-points, spin-polarised) on 4 vCPUs, summing to 14 min.", "Our DFT code, r²SCAN relaxation (9 atoms, 320 k-points, spin-polarised, 6 steps): 4 s on one H100 GPU.", "Our DFT code, r²SCAN relaxation, 2 runs (18 atoms, spin-polarised): 73 s (160 k-points, 6 steps) and 83 s (144 k-points, 7 steps) on 4 vCPUs (Intel Xeon 6975P-C).", "Our DFT code, r²SCAN single point, 2 runs (spin-polarised, light settings): 2.1 min (18 atoms, 144 k-points) and 4.5 min (9 atoms, 288 k-points) on 4 vCPUs (Intel Xeon).", "Our DFT code, r²SCAN single point with band energies, 2 runs (9 atoms, 768 k-points, spin-polarised): 42 s (bands at 9 k-points) and 48 s (bands at 315 k-points) on 4 vCPUs.", "Together these used 1.7 vCPU-hours and 4 s of an H100."]}}